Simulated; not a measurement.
{"material": "amorphous SiO₂/largely crystalline HfO₂ with an oxide layer of 75% Ce and 25% Gd", "family": "dipole layers between amorphous silica and largely crystalline hafnia", "design": {"dopant": "Ce", "codopant": "Gd", "share": 25}, "added_cations_1e14_per_cm2": {"Ce": 5.44, "Gd": 1.81}, "method": "Learned potentials made this structure. NEP89 quenched the two films, and PET-MAD relaxed them, and then, with every mass set to 25 u, melted the middle of the stack at 5000 K, held it at 3200 K for 4.5 ps, cooled it to 1400 K in 9 ps and then to 100 K, and relaxed it. r²SCAN in VASP at 420 eV (PAW, Γ point, dipole correction) then relaxed it for up to 12 steps, towards 0.12 eV/Å. Atoms tagged 0 stayed where the potentials put them, and those tagged 2 moved as one body. A threshold shift is the vacuum step of a blank, which is the same stack with a layer of HfO₂, less this stack's. The learned potential is poor for open 4f shells, so it melted Y in place of Gd, and only the DFT relaxation tells the two apart. There Gd is trivalent, with its 4f electrons held in the core, so their levels are left out of the gap. Our DFT code has no PAW file of Eu, Gd or Yb with 4f in the core, so VASP calculated these cells. The undoped ones are our DFT code's.", "check_against_measurements": "This method missed its check: for six elements, differences between mean shifts were 0.32 V off, where 0.25 was allowed and predicting no change gives 0.44. That supports a large change's direction, and not its size. The other quantities are unchecked. No measured shift was compared for Ce. Measured with Gd alone, in other stacks: about −0.35 V from a cap of unknown dose, though +0.11 V without the gate's silicon overlayer (Caraveo-Frescas et al., Applied Physics Letters, 2012).", "limits": "There is no silicon channel, gate metal or fixed charge, and the layer was put at the interface by hand. The potentials have no explicit long-range electrostatics. PET-MAD's energies favour large dipoles more than r²SCAN's do, so it probably exaggerates differences between layers. The slab's free faces can set its gap. The melt's height is fixed by an assumed volume for each oxide, which the added thickness mostly repeats.", "note": "This is one small glass. Its step scatters from glass to glass by 0.6 to 1.2 V, depending on the layer, so only the mean of many is a prediction. A state's shares are of its weight inside VASP's PAW spheres, and another division would give other shares.", "zero_of_the_shifts": "The blank only adds HfO₂ to HfO₂, which should shift nothing, yet its vacuum step lies 0.26 ± 0.05 V from that of the stack with no layer, for an unknown cause. So the zero of these shifts is unsure by about that much, and those from the blank were mostly more negative than the measured ones.", "threshold_shift_of_all_cells_V": {"mean": -0.508, "standard_error": 0.065, "cells": 121, "mean_from_the_stack_with_no_layer": -0.233}, "r2SCAN": {"vacuum_step_hafnia_less_silica_eV": -1.262, "slab_gap_eV": 1.069, "highest_filled_state_shares": {"O": 0.89, "Si": 0.0, "Hf": 0.09, "Ce": 0.02, "Gd": 0.0}, "lowest_empty_state_shares": {"O": 0.01, "Si": 0.0, "Hf": 0.0, "Ce": 0.99, "Gd": 0.0}, "threshold_shift_V": -0.592, "largest_force_left_eV_per_angstrom": 0.099, "dopants": {"Ce": {"effective_coordination_number": 5.25, "oxygen_bond_angstrom": 2.247, "share_of_its_oxygens_on_Si": 0.58, "share_of_its_oxygens_on_Hf": 0.48}, "Gd": {"effective_coordination_number": 6.18, "oxygen_bond_angstrom": 2.322, "share_of_its_oxygens_on_Si": 0.33, "share_of_its_oxygens_on_Hf": 0.75}}, "Si_O_Si_bridges": 39, "oxygens_on_one_Si": 18, "O_O_bonds": 0}, "structure_from_the_learned_potentials": {"cell_angstrom": [10.5, 10.5, 29.0], "elements": "O O O O O O O O O O Si O O Si O Si O Si Si Si O O Si O Si Si O O O O O O O O O Si Si Si Si O O O O Si Si Si Si O O O O O O Si O Si Si Si O Si Si O O O Si O O O O O O O Hf O O Hf O O O Hf Hf O Hf O Hf Hf Hf Hf O Hf O O Hf O O O Hf Hf Hf O O O O O O O O O O O O Hf Hf O Hf Hf O O O Hf O O Hf O O O O O Hf O O O O O O Hf O O Hf O O O O Hf O O O Ce O O Ce O Ce O O Ce Gd O O Ce Gd O O O O O Ce", "tags": "00000010100110011001011100111000000101111111001101010010101110101011111111121122221111221121212211222221111222121122121111112121212212212211222211111111111111111111111", "positions_angstrom": [[5.554, 1.892, 6.137], [6.562, 4.452, 5.629], [10.26, 9.547, 7.574], [0.335, 1.472, 8.693], [4.855, 10.169, 7.501], [3.696, 0.195, 5.161], [5.428, 8.975, 12.45], [0.95, 10.071, 5.248], [10.008, 6.819, 12.887], [6.982, 8.707, 7.602], [5.445, 3.518, 6.431], [3.246, 9.92, 14.611], [5.316, 1.084, 11.833], [2.313, 3.588, 6.065], [0.058, 5.784, 7.84], [3.444, 7.558, 9.555], [10.164, 2.25, 13.934], [0.138, 5.9, 6.225], [1.889, 1.726, 8.297], [5.677, 6.238, 15.179], [4.656, 7.613, 8.407], [2.08, 6.818, 9.065], [0.114, 7.155, 14.345], [7.937, 3.679, 9.549], [2.177, 0.62, 5.621], [10.296, 10.442, 8.903], [6.703, 3.321, 11.952], [2.536, 10.152, 11.94], [1.736, 7.12, 14.163], [8.821, 9.131, 5.544], [3.919, 3.954, 5.973], [5.776, 3.847, 8.021], [0.394, 7.495, 5.876], [2.238, 0.575, 7.229], [6.264, 9.827, 5.361], [5.877, 10.113, 11.394], [7.304, 8.705, 5.989], [5.873, 2.205, 12.913], [0.725, 5.941, 9.341], [8.929, 4.713, 11.734], [8.755, 0.749, 16.338], [6.239, 5.563, 10.007], [3.259, 9.15, 9.672], [2.078, 3.786, 11.317], [7.601, 5.665, 6.071], [6.919, 4.729, 8.825], [8.85, 0.417, 11.272], [7.828, 7.179, 11.749], [7.612, 5.646, 7.694], [3.809, 6.968, 11.03], [9.173, 5.46, 5.625], [8.901, 10.5, 9.7], [2.057, 3.175, 7.612], [10.387, 9.056, 6.032], [0.851, 9.817, 9.948], [5.102, 0.3, 6.017], [8.148, 3.436, 11.138], [5.566, 8.991, 8.367], [1.118, 4.644, 10.282], [2.354, 10.286, 10.338], [3.194, 3.576, 14.082], [7.103, 7.134, 5.534], [7.461, 10.264, 11.803], [1.957, 2.213, 5.198], [9.184, 6.316, 11.58], [1.336, 4.87, 5.715], [5.845, 9.636, 9.855], [4.798, 1.643, 16.136], [3.559, 3.89, 10.642], [10.048, 6.644, 10.238], [2.722, 1.226, 9.616], [8.869, 2.027, 11.363], [6.771, 0.712, 16.038], [1.39, 1.773, 20.166], [8.282, 7.322, 20.276], [1.307, 7.398, 22.307], [5.779, 4.953, 16.172], [6.278, 4.296, 19.059], [8.307, 6.032, 23.783], [10.057, 4.733, 23.412], [4.809, 2.149, 22.31], [4.809, 6.029, 23.779], [10.064, 6.696, 19.562], [8.198, 2.113, 20.214], [1.438, 3.288, 18.678], [8.387, 6.077, 16.74], [6.555, 9.982, 23.409], [6.56, 4.736, 23.41], [3.294, 4.214, 19.0], [6.468, 0.438, 19.469], [6.556, 8.509, 22.017], [0.924, 5.13, 19.34], [1.306, 2.147, 22.311], [1.365, 7.428, 20.203], [1.306, 8.838, 23.832], [8.305, 0.78, 23.786], [6.706, 6.161, 19.65], [9.862, 0.722, 19.718], [10.055, 9.983, 23.41], [3.058, 3.259, 22.025], [10.057, 3.259, 22.024], [8.304, 8.839, 23.829], [4.81, 3.589, 23.836], [10.183, 6.035, 15.461], [1.07, 3.879, 16.812], [4.827, 6.936, 20.043], [7.296, 6.692, 15.089], [4.804, 0.78, 23.782], [10.057, 8.509, 22.02], [3.057, 8.51, 22.02], [6.721, 1.996, 17.885], [8.306, 7.397, 22.304], [2.88, 6.067, 19.683], [8.663, 5.269, 18.899], [4.806, 7.398, 22.305], [3.058, 4.733, 23.412], [4.634, 3.206, 13.329], [1.308, 6.028, 23.78], [5.186, 6.149, 13.594], [8.065, 3.336, 18.611], [2.438, 4.42, 12.85], [4.837, 9.759, 19.812], [0.004, 9.304, 16.767], [9.63, 7.433, 17.721], [8.308, 3.59, 23.836], [8.252, 10.112, 19.634], [10.054, 5.98, 21.824], [6.892, 9.526, 14.904], [8.307, 2.146, 22.311], [3.303, 9.989, 17.773], [1.306, 3.587, 23.839], [3.049, 0.731, 21.825], [6.248, 10.018, 17.603], [3.057, 5.982, 21.825], [10.053, 0.731, 21.826], [3.284, 0.585, 19.58], [4.806, 8.837, 23.833], [6.554, 0.731, 21.825], [2.984, 0.667, 16.198], [1.453, 8.182, 16.52], [1.304, 0.779, 23.784], [6.559, 5.981, 21.822], [6.56, 3.26, 22.022], [3.055, 9.984, 23.41], [9.877, 10.264, 12.313], [0.94, 0.504, 15.881], [9.991, 2.383, 18.407], [4.938, 5.148, 11.613], [9.826, 8.536, 14.792], [1.442, 2.354, 11.688], [1.098, 0.866, 13.224], [4.676, 7.461, 15.638], [7.809, 8.503, 13.492], [4.78, 1.821, 19.995], [2.841, 1.943, 17.931], [3.658, 8.243, 13.555], [4.824, 8.324, 17.869], [2.499, 2.178, 14.522], [3.225, 6.711, 17.898], [4.801, 3.439, 17.46], [1.97, 6.024, 16.241], [6.7, 1.693, 14.16], [8.452, 4.028, 16.664], [0.39, 10.014, 18.602], [3.351, 4.504, 15.372], [6.765, 6.953, 17.835], [10.039, 2.492, 15.934]]}, "structure_after_r2SCAN": {"cell_angstrom": [10.5, 10.5, 29.0], "elements": "O O O O O O O O O O Si O O Si O Si O Si Si Si O O Si O Si Si O O O O O O O O O Si Si Si Si O O O O Si Si Si Si O O O O O O Si O Si Si Si O Si Si O O O Si O O O O O O O Hf O O Hf O O O Hf Hf O Hf O Hf Hf Hf Hf O Hf O O Hf O O O Hf Hf Hf O O O O O O O O O O O O Hf Hf O Hf Hf O O O Hf O O Hf O O O O O Hf O O O O O O Hf O O Hf O O O O Hf O O O Ce O O Ce O Ce O O Ce Gd O O Ce Gd O O O O O Ce", "tags": "00000010100110011001011100111000000101111111001101010010101110101011111111121122221111221121212211222221111222121122121111112121212212212211222211111111111111111111111", "positions_angstrom": [[5.554, 1.892, 6.137], [6.562, 4.452, 5.629], [10.26, 9.547, 7.574], [0.335, 1.472, 8.693], [4.855, 10.169, 7.501], [3.696, 0.195, 5.161], [5.466, 9.135, 12.41], [0.95, 10.071, 5.248], [9.924, 7.057, 12.81], [6.982, 8.707, 7.602], [5.445, 3.518, 6.431], [3.273, 10.182, 14.515], [5.242, 1.222, 11.758], [2.313, 3.588, 6.065], [0.058, 5.784, 7.84], [3.421, 7.606, 9.521], [10.214, 2.447, 13.756], [0.138, 5.9, 6.225], [1.889, 1.726, 8.297], [5.699, 6.504, 15.06], [4.656, 7.613, 8.407], [2.066, 6.857, 9.048], [0.11, 7.437, 14.216], [7.984, 3.723, 9.514], [2.177, 0.62, 5.621], [10.296, 10.442, 8.903], [6.702, 3.43, 11.842], [2.557, 10.16, 11.915], [1.722, 7.364, 13.979], [8.821, 9.131, 5.544], [3.919, 3.954, 5.973], [5.776, 3.847, 8.021], [0.394, 7.495, 5.876], [2.238, 0.575, 7.229], [6.264, 9.827, 5.361], [5.86, 10.267, 11.327], [7.304, 8.705, 5.989], [5.848, 2.358, 12.795], [0.701, 6.001, 9.32], [8.886, 4.88, 11.713], [8.78, 1.027, 16.186], [6.278, 5.613, 9.988], [3.24, 9.199, 9.59], [2.097, 3.897, 11.248], [7.601, 5.665, 6.071], [6.919, 4.729, 8.825], [8.855, 0.561, 11.227], [7.784, 7.371, 11.647], [7.612, 5.646, 7.694], [3.78, 7.095, 11.027], [9.173, 5.46, 5.625], [8.893, 10.562, 9.682], [2.057, 3.175, 7.612], [10.387, 9.056, 6.032], [0.839, 9.838, 9.977], [5.102, 0.3, 6.017], [8.183, 3.559, 11.108], [5.566, 8.991, 8.367], [1.072, 4.708, 10.259], [2.355, 10.308, 10.314], [3.209, 3.779, 13.988], [7.103, 7.134, 5.534], [7.422, 10.504, 11.743], [1.957, 2.213, 5.198], [9.129, 6.486, 11.508], [1.336, 4.87, 5.715], [5.834, 9.696, 9.83], [4.825, 1.878, 16.024], [3.566, 4.035, 10.558], [10.038, 6.754, 10.189], [2.732, 1.245, 9.61], [8.94, 2.166, 11.326], [6.8, 0.959, 15.907], [1.401, 2.177, 19.957], [8.295, 7.695, 20.054], [1.327, 7.826, 22.073], [5.771, 5.235, 16.065], [6.316, 4.65, 18.868], [8.326, 6.461, 23.549], [10.077, 5.162, 23.178], [4.829, 2.577, 22.076], [4.829, 6.458, 23.545], [10.083, 7.057, 19.384], [8.232, 2.515, 20.007], [1.433, 3.646, 18.458], [8.429, 6.411, 16.589], [6.575, 10.41, 23.175], [6.58, 5.165, 23.176], [3.285, 4.572, 18.776], [6.491, 0.837, 19.314], [6.575, 8.938, 21.783], [0.945, 5.508, 19.084], [1.326, 2.576, 22.078], [1.381, 7.792, 19.99], [1.326, 9.266, 23.598], [8.325, 1.208, 23.553], [6.737, 6.513, 19.453], [9.882, 1.1, 19.509], [10.075, 10.412, 23.176], [3.078, 3.687, 21.792], [10.077, 3.688, 21.79], [8.324, 9.267, 23.595], [4.83, 4.018, 23.603], [10.187, 6.338, 15.348], [1.071, 4.182, 16.598], [4.854, 7.31, 19.818], [7.311, 6.95, 14.94], [4.823, 1.208, 23.548], [10.077, 8.937, 21.786], [3.077, 8.939, 21.786], [6.783, 2.343, 17.684], [8.326, 7.826, 22.071], [2.88, 6.414, 19.491], [8.693, 5.631, 18.711], [4.826, 7.826, 22.072], [3.078, 5.162, 23.178], [4.64, 3.389, 13.226], [1.328, 6.457, 23.546], [5.173, 6.342, 13.505], [8.092, 3.708, 18.404], [2.429, 4.587, 12.759], [4.852, 10.19, 19.688], [0.032, 9.607, 16.618], [9.648, 7.798, 17.546], [8.328, 4.019, 23.603], [8.27, 10.518, 19.467], [10.074, 6.409, 21.591], [6.921, 9.756, 14.832], [8.327, 2.575, 22.078], [3.287, 10.331, 17.656], [1.326, 4.015, 23.606], [3.069, 1.16, 21.592], [6.277, 10.361, 17.496], [3.077, 6.411, 21.592], [10.072, 1.159, 21.593], [3.296, 0.974, 19.393], [4.826, 9.266, 23.599], [6.574, 1.16, 21.592], [2.992, 0.96, 16.053], [1.48, 8.51, 16.301], [1.324, 1.207, 23.55], [6.578, 6.41, 21.588], [6.58, 3.688, 21.789], [3.075, 10.413, 23.176], [9.826, 10.369, 12.297], [0.943, 0.79, 15.703], [10.004, 2.737, 18.191], [4.942, 5.295, 11.563], [9.856, 8.833, 14.66], [1.542, 2.439, 11.636], [1.108, 0.992, 13.176], [4.682, 7.726, 15.492], [7.849, 8.751, 13.374], [4.794, 2.246, 19.712], [2.817, 2.291, 17.718], [3.655, 8.467, 13.446], [4.835, 8.666, 17.758], [2.511, 2.395, 14.433], [3.207, 7.092, 17.74], [4.827, 3.699, 17.352], [2.002, 6.299, 16.104], [6.705, 1.876, 14.032], [8.476, 4.374, 16.478], [0.407, 10.368, 18.429], [3.393, 4.73, 15.256], [6.797, 7.283, 17.641], [10.032, 2.798, 15.745]]}, "run_times": ["melt and quench of 2 cells with the learned potential PET-MAD, 64 runs (167 atoms): 2,707 to 6,148 s each on 4 vCPUs (AMD EPYC, Intel Xeon).", "r²SCAN relaxation in VASP, 127 runs (167 atoms): 1,610 to 22,745 s each on 16 vCPUs (AMD EPYC, Intel Xeon).", "HSE06 single point in VASP, 4 runs (167 atoms): 1,684 to 2,945 s each on 16 vCPUs (AMD EPYC, Intel Xeon).", "r²SCAN relaxation in VASP, with no result as it passed its time limit: 24,004 s on 16 vCPUs (Intel Xeon)."]}